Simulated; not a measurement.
{"formula": "C15H14BrN2O3V", "space_group": "Pc", "property": "refractive index and optical absorption", "method": {"name": "r²SCAN+rVV10 by independent particles, moved to HSE06's gap, without excitons, local fields, phonons or spin–orbit coupling", "program": "dft", "known_error": "In our tests on three crystals of molecules or rare-gas atoms the refractive index was 6 to 9% too high, partly because their relaxed cells are denser than the measured ones."}, "notes": ["The onsets rest on HSE06's gap, which is too narrow in such crystals, and leave out excitons, which lower a real edge and so take back much of that error, or reverse it. In our two tests, that gap lay 0.3 and 0.4 eV above the measured edge of absorption.", "Coordinates of k are in the reciprocal axes of the conventional cell.", "The remaining notes are on the crystal's structure and ground state.", "In a crystal of molecules, the gap in r²SCAN+rVV10 was typically 35 to 45% narrower than by G₀W₀ in our tests."], "structure": {"cell": {"a": 12.604, "b": 6.136, "c": 9.48, "beta": 91.77}, "sites": [["N", "2a", -0.0013, 0.1638, 0.0061], ["N", "2a", 0.1913, 0.3212, 0.9659], ["H", "2a", 0.014, 0.0561, 0.0885], ["H", "2a", 0.1571, 0.4196, 0.6048], ["H", "2a", 0.1604, 0.3139, 0.1798], ["H", "2a", 0.2859, 0.4074, 0.4593], ["H", "2a", 0.387, 0.0809, 0.0984], ["H", "2a", 0.4131, 0.3303, 0.2903], ["H", "2a", 0.5216, 0.1726, 0.5096], ["H", "2a", 0.6158, 0.0229, 0.2912], ["H", "2a", 0.6961, 0.3377, 0.7457], ["H", "2a", 0.7143, 0.2917, 0.4424], ["H", "2a", 0.8726, 0.4287, 0.8438], ["H", "2a", 0.8917, 0.1966, 0.5451], ["H", "2a", 0.9741, 0.4229, 0.1498], ["H", "2a", 0.997, 0.5038, 0.9729], ["V", "2a", 0.1167, 0.0558, 0.8597], ["C", "2a", 0.0191, 0.3885, 0.0557], ["C", "2a", 0.1369, 0.4098, 0.0867], ["C", "2a", 0.2678, 0.4326, 0.9142], ["C", "2a", 0.3243, 0.1466, 0.7464], ["C", "2a", 0.3325, 0.3616, 0.8009], ["C", "2a", 0.3938, 0.0826, 0.6408], ["C", "2a", 0.4083, 0.5058, 0.7478], ["C", "2a", 0.4682, 0.2255, 0.5903], ["C", "2a", 0.4743, 0.4378, 0.6433], ["C", "2a", 0.6932, 0.0169, 0.8371], ["C", "2a", 0.7384, 0.2192, 0.8109], ["C", "2a", 0.7486, 0.1333, 0.421], ["C", "2a", 0.8382, 0.2716, 0.8671], ["C", "2a", 0.8482, 0.0819, 0.4784], ["C", "2a", 0.8933, 0.1203, 0.9508], ["O", "2a", 0.0519, 0.1371, 0.7184], ["O", "2a", 0.0894, 0.1946, 0.3969], ["O", "2a", 0.2559, 0.0054, 0.7933], ["Br", "2a", 0.5742, 0.368, 0.065]], "relaxed_in": "r²SCAN+rVV10", "starting_structure": "a measured one from the Crystallography Open Database"}, "values": {"refractive_index_at_long_wavelengths": 1.87, "electronic_permittivity": 3.5, "refractive_index_at_589_nm": 1.94, "refractive_index_at_589_nm_by_polarisation": {"at 29° from c": 1.8, "along b": 1.96, "at 28° from a": 2.07}, "birefringence_at_long_wavelengths": 0.22, "birefringence_at_589_nm": 0.276, "abbe_number": 15, "onset_of_direct_absorption_at_1_per_μm_eV": 3.38, "onset_above_band_gap_eV": 0.02, "onset_of_direct_absorption_at_10_per_μm_eV": 3.42, "direct_absorption_at_589_nm_per_μm": 0, "efficiency_of_an_ideal_solar_cell_0.5_μm_thick_by_direct_absorption_percent": 1.8}, "ground_state": {"method": "r²SCAN+rVV10", "program": "dft", "energy_above_hull_meV_per_atom": 231, "magnetic_order": "none"}, "notes_on_the_results": {"notes": ["Every transition is moved up by 0.78 eV, which makes the least direct gap 3.38 eV, as in HSE06. That is also its band gap, to within 0.02 eV.", "The transition across r²SCAN+rVV10's least direct gap, at a point near k = (0.5, 0.27, 0), is weak: its Kane energy 2|p|²/m is 0.11 eV, as a mean over polarisations. The first transition at that point whose mean Kane energy is 1 eV or more lies 1.38 eV higher. But absorption is strong just above that gap, so the transition across the least direct gap doesn't describe the edge.", "The polarisations' onsets lie close together: their spread, from where one reaches 1 per μm to where all do, is 0.07 eV.", "Up to 10 eV, the mean ε₂, smoothed by 0.1 eV, has peaks of 1.5 at 3.8 eV, 4.4 at 4.8 eV, 4.8 at 6.0 eV and 1.7 at 7.9 eV."]}, "run_times": {"this_property": ["HSE06 single point with band energies (72 atoms, 18 k-points, bands at 8 k-points): 2.2 min on 32 vCPUs (Intel Xeon).", "r²SCAN+rVV10 single point with independent-particle optics (72 atoms, 24 k-points, 12-point k-mesh for the optics, 308 bands, k·p interpolation between the k-points): 1.7 min on 16 vCPUs (Intel Xeon).", "r²SCAN+rVV10 single point with independent-particle optics (72 atoms, 24 k-points, 1 k-point for the optics, 111 empty bands): 37 s on 16 vCPUs (AMD EPYC).", "Together these used 1.8 vCPU-hours."]}}